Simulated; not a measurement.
{"formula": "HoAgSe2", "space_group": "I4_1md", "property": "effective masses", "method": {"name": "r²SCAN without spin–orbit coupling or phonons, as the bare bands' conductivity masses, averaged over each edge's carriers at 300 K", "program": "Our DFT code and BoltzTraP2 26.3.1", "known_error": "We have no test with 4f electrons in the core, and in our tests against HSE06 with spin–orbit coupling, r²SCAN's mean masses were 8% off for the electrons of 12 semiconductors and 13% off for the holes of nine, which were mostly too light."}, "notes": ["A carrier's mass is the harmonic mean over directions.", "The distance to the next band is the least at one k-point, among the states within 0.1 eV of the edge.", "Real 4f levels, which are left out, can lie within the gap, and then take the place of a band edge.", "Spin–orbit coupling splits a degenerate valence top, and can make the holes' density-of-states mass lighter.", "Coordinates of k are in the reciprocal axes of the conventional cell.", "The remaining notes are on the crystal's structure and ground state.", "A real form can lie above another if it is made at high pressure or temperature. DFT can also misrank two forms, as r²SCAN puts rutile above anatase, and hcp Co above bcc.", "Ho is calculated as trivalent, with its 4f electrons held in the core, so their moment and levels are left out. Its PAW file is pslibrary's, regenerated with an added f projector that was set by agreement with VASP.", "r²SCAN puts Cu's and Ag's filled d levels too high, so such a compound's gap is typically 0.6 to 1.1 eV too narrow, and can close."], "values": {"electron_mass_mₑ": 0.23, "electron_masses_by_direction_mₑ": {"in the ab plane": 0.29, "along c": 0.16}, "electron_density_of_states_mass_mₑ": 0.23, "effective_density_of_conduction_states_at_300_K_per_cm3": 2.8e+18, "conduction_bottom_at": "Γ", "distance_to_the_next_conduction_band_eV": 0.24, "hole_mass_mₑ": 0.49, "hole_masses_by_direction_mₑ": {"in the ab plane": 0.34, "along c": 3.3}, "hole_density_of_states_mass_mₑ": 1.6, "effective_density_of_valence_states_at_300_K_per_cm3": 5.2e+19, "valence_top_at": "zone-boundary point k = (0.5, 0.5, 0)", "distance_to_the_next_valence_band_eV": 0.0}, "structure": {"cell": {"a": 5.634, "c": 12.289}, "sites": [["Ag", "4a", 0, 0, 0], ["Ho", "4a", 0, 0, 0.4646], ["Se", "4a", 0, 0, 0.2311], ["Se", "4a", 0, 0, 0.6946]], "relaxed_in": "r²SCAN", "starting_structure": "a calculated one from the Materials Project"}, "ground_state": {"method": "r²SCAN", "program": "our DFT code", "energy_above_hull_meV_per_atom": 35, "magnetic_order_without_4f_moments": "none"}, "notes_on_the_results": {"notes": ["Two bands meet at the valence top.", "The remaining notes are on the crystal's structure and ground state.", "The crystal lies 35 meV per atom above another structure of this formula, one built by analogy with a form of HoAgTe₂, in space group P-42_1m."]}, "run_times": {"this_property": ["Our DFT code, r²SCAN single point with band energies, 2 runs (8 atoms, 75 k-points): 13 s (bands at 34 k-points) and 31 s (bands at 115 k-points) on 4 vCPUs (AMD EPYC).", "Our DFT code, r²SCAN single point with band energies, 4 runs (8 atoms, 75 k-points): from 15 s to 20 s (both of those: bands at 320 k-points) on 16 vCPUs (AMD EPYC), summing to 69 s.", "BoltzTraP2, band interpolation and Boltzmann transport (8 atoms, 4 bands, 528 irreducible k-points): 17 s on 4 vCPUs (AMD EPYC).", "Together these used 22 vCPU-minutes."]}}